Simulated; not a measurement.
{"formula": "La2Sb2O7", "space_group": "P1", "property": "spin–orbit splittings at the band edges", "method": {"name": "r²SCAN with spin–orbit coupling", "program": "dft", "known_error": "In our tests on 11 semiconductors with no atom heavier than tellurium, r²SCAN's split-off energies were typically 5% under the measured ones (in Carrier and Wei, arXiv:cond-mat/0403409), while its gaps are usually too narrow, and its spin splittings have had only one test against measurement (Sakano et al., arXiv:1205.3005)."}, "notes": ["The bands, and so the gap, were made self-consistent with spin–orbit coupling, with no atom moved.", "Coordinates of k are in the reciprocal axes of the conventional cell.", "The remaining notes are on the crystal's structure and ground state.", "The gap in r²SCAN is typically 20 to 30% too narrow, by our tests."], "structure": {"cell": {"a": 3.983, "b": 6.717, "c": 6.723, "alpha": 67.55, "beta": 89.4, "gamma": 89.16}, "sites": [["La", "1a", 0, 0, 0], ["La", "1a", 0.4742, 1.0133, 0.4867], ["Sb", "1a", 0.6052, 0.5113, 0.0376], ["Sb", "1a", 0.9685, 0.5197, 0.5273], ["O", "1a", 0.4677, 0.536, 0.5284], ["O", "1a", 0.4955, 0.077, 0.125], ["O", "1a", 0.5267, 0.8167, 0.8637], ["O", "1a", 0.9572, 0.4474, 0.8488], ["O", "1a", 0.9695, 0.5961, 0.2044], ["O", "1a", 0.9776, 0.8335, 0.4511], ["O", "1a", 0.978, 0.2077, 0.5879]], "relaxed_in": "r²SCAN", "starting_structure": "a calculated one from the Alexandria database"}, "values": {"r²SCAN_gap_without_the_coupling_eV": 2.32, "r²SCAN_gap_with_the_coupling_eV": 2.32, "valence_top_at": "near k = (0.5, 0.08, 0.46)", "conduction_bottom_at": "Γ", "valence_spin_splitting_meV": 6, "valence_spin_splitting_coefficient_α_eV_Å": 0.06, "conduction_spin_splitting_meV": 0, "conduction_spin_splitting_coefficient_α_eV_Å": 0.1}, "ground_state": {"method": "r²SCAN", "program": "dft", "energy_above_hull_meV_per_atom": 76, "magnetic_order": "none"}, "notes_on_the_results": {"notes": ["Without the coupling, neither edge is a threefold level that lies clear of the other bands, so no split-off energy is given.", "Spins at the valence edge: the band's two branches lie 6.4 meV apart. The edge lies 0.108 Å⁻¹ from the zone-boundary point k = (0.5, 0, 0.5), where time reversal makes them meet, and 1.1 meV higher than the band there. Near that point they part by 2αk, with a linear coefficient α of 0.06 eV Å roughly along [3 1 0], under 0.05 along [3 −3 −2], and next to nothing at right angles to both. The spins mix Rashba's pattern with a radial one. Their component along any one axis makes up at most 73% of their squared length, with each direction of k weighted by its splitting squared. Rashba's pattern makes up 73% of the spins' squared length, with the same weights.", "Spins at the conduction edge: the band's two branches lie within 1 meV of each other. Near Γ they part by 2αk, with a linear coefficient α of 0.10 eV Å roughly along [1 0 −3], under 0.05 roughly along [3 −1 1], and next to nothing at right angles to both. The spins mix Rashba's pattern with a radial one. Their component along any one axis makes up at most 81% of their squared length, with each direction of k weighted by its splitting squared. Rashba's pattern makes up 58% of the spins' squared length, with the same weights."]}, "run_times": {"this_property": ["r²SCAN+SOC single point with band energies (11 atoms, 54 k-points, with a search for the band edges over many further k-points): 35 s on 16 vCPUs (AMD EPYC)."]}}